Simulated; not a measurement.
{"formula": "CaPd12", "space_group": "P6/mmm", "property": "orbital make-up of the electronic states", "method": {"name": "r²SCAN, with Löwdin's projections of the states", "program": "our DFT code", "known_error": "In our tests on 61 crystals, our DFT code and VASP agreed within 0.05 eV on a centre and 1 point on a share nine times in ten, but another choice of orbitals often changes a share by 10 to 60% of itself, and typically moves a centre by 0.1 eV, or by 0.3 for an early metal's d and 0.7 for a metal's p."}, "notes": ["Our DFT code projects the states on free atoms' orbitals, made orthogonal by Löwdin's method, and our own script averages over energy, so counts and shares are approximate.", "A shell's centre is the mean energy of the middle 80% of its filled states, over all its element's atoms, and its marks are the means around their 10% and 90% points. Its count includes its share of the bonds, so a formally empty shell has one too.", "Energies are from the Fermi level, and states are counted down to −12 eV. A shell may have gaps between its marks, so its centre is a mean and needn't be a level. Weight in a distant band can pull a mark far out, and the centre too.", "Densities of states are of both spins, and are converged to about 5%, except beside narrow peaks and in dips. Those at the Fermi level are averaged over about 0.1 eV, so beside a steep edge they take in its tail.", "The rest of the states lies in shells that aren't named, such as most elements' outer s, or in no orbital, as between the atoms. Most metals' empty p shells aren't projected on, so their neighbours' counts and shares take in part of that weight.", "The empty d shell of Ca is projected on for the shares, and not for the counts.", "The d shell of Ca is wide enough to take in part of the neighbours' states, so its weight at the Fermi level can be too high."], "values": {"filled_shells": {"Pd 4d": {"electrons_per_atom": 9.3, "centre_eV": -2.42, "lower_mark_eV": -4.4, "upper_mark_eV": -0.5}}, "states_at_the_fermi_level_per_eV_per_atom": 1.24, "mean_states_per_eV_per_atom_in_ranges_from_the_fermi_level": {"−1.5 to 0 eV": 1.9, "−0.3 to 0 eV": 1.43, "0 to 0.3 eV": 1.05, "0 to 1.5 eV": 0.42}, "shares_at_the_fermi_level_percent": {"Pd 4d": 92, "Ca 3d": 1, "the rest": 7}, "states_at_the_fermi_level_per_eV_per_atom_of_its_element": {"Ca 3d": 0.089, "Pd 4d": 1.23}}, "structure": {"cell": {"a": 5.242, "c": 8.987}, "sites": [["Ca", "1a", 0, 0, 0], ["Pd", "2c", "1/3", "2/3", 0], ["Pd", "2d", "1/3", "2/3", 0.5], ["Pd", "2e", 0, 0, 0.3556], ["Pd", "6i", 0.5, 0, 0.2486]], "relaxed_in": "r²SCAN", "starting_structure": "a calculated one from the Open Quantum Materials Database"}, "ground_state": {"method": "r²SCAN", "program": "our DFT code", "energy_above_hull_meV_per_atom": 95, "magnetic_order": "none"}, "notes_on_the_results": {"notes": ["Within 1.5 eV of the Fermi level the density of states, per eV and atom and averaged over about 0.1 eV, is highest (2.66) at −0.40 eV. It stays above half of that from −1.68 to −0.08 eV, which reaches beyond those 1.5 eV. Within 1.5 eV of the Fermi level it is lowest (0.18) at +0.65 eV."]}, "run_times": {"this_property": ["Our DFT code, r²SCAN single point with density of states, 2 runs (13 atoms, 256 k-points, 1,800-point k-mesh for the density of states): 23 to 36 s each on 16 vCPUs (Intel Xeon).", "Of these, the runs added for the analysis of the shells (methods run: r²SCAN) used 6.1 vCPU-minutes.", "Of these, the runs added for the analysis of the Fermi level (methods run: r²SCAN) used 9.6 vCPU-minutes.", "A calculation may also rest on runs that weren't added for it."]}}